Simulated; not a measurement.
{"formula": "LiCrP2Se6", "space_group": "C2", "property": "magnetic ground state among collinear orders", "method": {"name": "r²SCAN+rVV10", "program": "dft", "known_error": "On insulators without a U in our tests, it told rightly whether a magnet has a net moment or is an antiferromagnet in 124 of 135, missed measured ordered moments by 0.4 μB on average, and gave an order to 9 of 22 that really have none. Its competing phases and elements may have used any of our builds. Put on one zero, their energies agreed within 0.13 meV per atom in nine of ten, but about one magnetic run in fifty ended in another state."}, "notes": ["The moments are spins alone, and a site's is that within a sphere whose radius is about 0.4 of its atom's shortest bond.", "Without a U, the gap in r²SCAN+rVV10 of a compound with moments on an open d shell can be several times too narrow."], "caution": "Some of these results are doubtful; see the notes after them.", "values": {"magnetic_order": "ferromagnetic", "kind_of_order_is_decided_in_this_method": false, "net_moment_μB_per_formula_unit": 3.0, "magnetisation_T": 0.15, "site_moments_μB": {"Cr": 2.88}, "list_of_orders": [{"order": "spins opposed in none of the Cr–Cr pairs at 6.25 Å and all at 7.01 Å", "energy_meV_per_magnetic_atom": -0.1}, {"order": "spins opposed in none of the Cr–Cr pairs at 6.25 Å and half at 7.01 Å", "energy_meV_per_magnetic_atom": -0.1}, {"order": "parallel spins", "energy_meV_per_magnetic_atom": 0}, {"order": "spins opposed in 1/3 of the Cr–Cr pairs at 6.25 Å and none at 7.01 Å", "energy_meV_per_magnetic_atom": 5.6}]}, "structure": {"cell": {"a": 6.25, "b": 10.829, "c": 7.012, "beta": 106.65}, "sites": [["Li", "2a", 0, 0, 0], ["Cr", "2a", 0, 0.6658, 0], ["P", "4c", 0.0526, 0.3328, 0.1627], ["Se", "4c", 0.2306, 0.5087, 0.2487], ["Se", "4c", 0.2325, 0.669, 0.7534], ["Se", "4c", 0.2395, 0.8204, 0.2468]], "relaxed_in": "r²SCAN+rVV10", "starting_structure": "a calculated one, made by putting other elements into a structure from the Materials Project or the Crystallography Open Database and relaxing it with the learned potential PET-OMat"}, "ground_state": {"method": "r²SCAN+rVV10", "program": "dft", "energy_above_hull_meV_per_atom": 0}, "notes_on_the_results": {"notes": ["By their coarse meshes of k-points, the list's energies can be several meV off.", "The magnetic order is undecided, since the lowest states are too close to rank with confidence. One of them has opposed spins and no net moment, and the values are for another.", "No state is clearly lower than this one, of those found from 13 collinear starts. The list's distances and energies, per Cr, are from rougher runs with fewer k-points, on the structure relaxed from parallel spins. With the full k-points, and relaxed only where that promised a gain, the best other state lies 0.1 meV per Cr lower. That is so slight that parallel spins are shown by convention. The gap depends on the order: in r²SCAN+rVV10 and on the same k-points, another state, with opposed spins and no net moment, has a gap that is 0.20 eV wider. The list leaves out further states, from +11.4 up."]}}